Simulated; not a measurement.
{"property": "hyperfine couplings of a paramagnetic defect, as ESR and ENDOR would see them", "host": "wurtzite AlN", "formula": "AlN", "defect": "Li on a site of Al next to Sc on a site of Al", "symbol": "Li_Al–Sc_Al", "charge": 0, "spin_S": "1", "method": "Every coupling is calculated by DFT, and not measured, in the plane-wave PAW program VASP 6.6.1 (a patched build), with the tensors as in Szász, Hornos, Marsman and Gali (Phys. Rev. B 88, 075202). Each is under its method's name: the screened hybrid HSE06; DD-PBE0, an unscreened hybrid with a share of 1/ε∞ = 0.236 of exact exchange (with ε∞ from r²SCAN in our DFT code); the meta-GGA r²SCAN; or the GGA PBEsol. With less exact exchange a trapped carrier tends to spread further. The cell has 160 sites, on r²SCAN's lattice from our DFT code, with the Γ point alone, a cutoff of 435 eV and the PAW files Al_GW, Li_sv_GW, N and Sc_sv. The starting structure and the spin came from an earlier search over sites, shapes and spins, in r²SCAN and HSE06 in our DFT code. HSE06 relaxed it at that spin, aiming at forces under 0.05 eV/Å. Each method was then made self-consistent at that one structure and spin, from HSE06's orbitals. To show the one k-point's error, which is probably smaller in the hybrids, PBEsol was also run on a 2×2×2 Monkhorst–Pack mesh. The contact term includes VASP's perturbative term for the core's polarisation at N and Sc, which VASP finds with a GGA's potential in every method. It leaves out the frozen core's polarisation at Al. No zero-field splitting is given, since this method can't give one for spins on heavier atoms or on separate anions. The calculation is scalar-relativistic, with no spin–orbit coupling, and so has no g shift and no orbital term. It has no vibrations either. Nuclear spins, moments and abundances are from EasySpin's table, after Stone (IAEA INDC(NDS)-0658 and 0650).", "lab_check": "For nuclei other than transition-metal guests' own, the method passed its check against 73 measured couplings of 45 centres: HSE06's median error in a coupling's size was 7%, with 65 within 30%. DD-PBE0's was 7%, r²SCAN's 10% and PBEsol's 19%. HSE06's median error in 16 measured quadrupole couplings' sizes was 8%, and 58 of 71 centres had the point group of their source's model. Signs weren't checked, and many of the measured values were read from abstracts or from others' tables. Another 8 measured centres have no finished calculation.", "known_error": "In tests in HSE06 on a few centres, the largest coupling of the atom with the most spin changed by up to 7% in a cell twice as large (5 centres, in SiC, AlN, Si₃N₄ and HfO₂), by up to 3% with a higher cutoff and finer grids (9 centres), and by under 1% when relaxed further (10). In the first two of those tests, weaker couplings changed by up to 11% and 6%. All of those were at the Γ point. For five more centres in smaller cells of InGaZnO₄, In₂O₃ and ZnO, three of them at a mean-value point, the higher cutoff and finer grids changed none by over 4%. In narrower gaps the spin reaches further, and the errors are larger: for Se⁺ in Si, in PBEsol, 512 sites on a mesh changed the nearest Si's coupling by about 20%, and a weaker one by over a factor of two. Each PAW file was tested on a few small radicals or free ions, against all-electron X2C in PySCF in the same functional, with the coupling's operator by our own code. Each isotope below has VASP's error in a for the worst test with s-like spin, and for the worst with pure p or d spin, whose a comes from polarisation alone, where there was such a test. Those errors are percentages of the all-electron HSE06 value, and a positive one lies on the side away from zero. With p or d spin, much of r²SCAN's and PBEsol's difference from HSE06 in a is this error in the core's treatment, so b and the atoms' spins compare the functionals more fairly. The field gradients weren't tested in that way. Quadrupole couplings of B, Zn, Ga, Ge and In may be somewhat off. Searching 61 defects again, with three times the random moves, found a lower state at 7 of their 183 stable charges (4%).", "definitions": "Couplings are for H = S·A·I, with the state's whole spin S, and include the sign of the isotope's magnetic moment. The isotropic part a is the contact term. The axial part b is half of the dipolar principal value of largest size, so an axial tensor has a + 2b along its axis and a − b across it. At g = 2, 28.0 MHz splits a line by 1 mT. Vzz is the electric field gradient's principal value of largest size, and η is |Vxx − Vyy|/|Vzz|. In the methods other than HSE06, b and Vzz are from the principal values whose axes lie nearest to HSE06's. An atom's spin is the net spin, in electrons, of all the space that is nearer to it than to any other atom, so a vacancy's is shared among its neighbours. The parts by angular momentum are those within its PAW sphere, which misses much of a diffuse orbital and can take in some of a neighbour's. Places are in Å from the defect's middle. They and the axes are in the Cartesian frame of the primitive cell below. A small v is a vacancy.", "notes": ["The quadrupole coupling of Al may be somewhat too small, through its PAW file.", "The quadrupole coupling of Li may be somewhat too large. "], "structure_in_HSE06": {"in_words": "One Sc lies on a 4-fold site of Al, with 5 N at 2.02 to 2.88 Å. One Li lies on a 4-fold site of Al, with 4 N at 1.91 to 2.16 Å. Those two atoms are 2.91 Å apart.", "atoms_as_element_x_y_z_spin": ["Sc 0.72 0.42 1.19 0.01", "Li -0.72 -0.42 -1.19 0.07", "N 0.88 0.51 -1.68 0.02", "N -0.98 -0.57 0.74 0.18", "N 2.46 -0.55 0.72 0.00", "N 0.76 2.41 0.72 0.00", "N 0.75 0.44 3.31 0.00", "N -2.55 0.55 -1.78 0.73", "N -0.80 -2.49 -1.78 0.73"]}, "spin_on_all_atoms_by_element": {"HSE06": {"Al": 0.0, "Li": 0.07, "N": 1.92, "Sc": 0.01}, "DD-PBE0": {"Al": 0.0, "Li": 0.07, "N": 1.92, "Sc": 0.01}, "r²SCAN": {"Al": 0.0, "Li": 0.06, "N": 1.93, "Sc": 0.01}, "PBEsol": {"Al": 0.04, "Li": 0.06, "N": 1.89, "Sc": 0.02}, "PBEsol on the mesh": {"Al": 0.04, "Li": 0.06, "N": 1.88, "Sc": 0.02}}, "isotopes": {"⁷Li": {"I": "3/2", "γ/2π_MHz/T": 16.548, "Q_barn": -0.04, "natural_abundance_percent": 92.41, "tests_on_radicals": {"with s-like spin": {"all_electron_a_in_HSE06_MHz": 385, "VASP's_error_percent": {"HSE06": -5, "r²SCAN": -7, "PBEsol": -4}}}}, "⁴⁵Sc": {"I": "7/2", "γ/2π_MHz/T": 10.359, "Q_barn": -0.22, "natural_abundance_percent": 100.0, "tests_on_radicals": {"with pure d spin": {"all_electron_a_in_HSE06_MHz": -230, "VASP's_error_percent": {"HSE06": 3, "r²SCAN": -24, "PBEsol": 4}}, "with s-like spin": {"all_electron_a_in_HSE06_MHz": 1569, "VASP's_error_percent": {"HSE06": -4, "r²SCAN": 1, "PBEsol": -4}}, "VASP's_error_in_b_in_HSE06_percent": 13}}, "¹⁴N": {"I": "1", "γ/2π_MHz/T": 3.078, "Q_barn": 0.02044, "natural_abundance_percent": 99.632, "tests_on_radicals": {"with s-like spin": {"all_electron_a_in_HSE06_MHz": 127, "VASP's_error_percent": {"HSE06": 2, "r²SCAN": 13, "PBEsol": 5}}, "with pure p spin": {"all_electron_a_in_HSE06_MHz": 26.2, "VASP's_error_percent": {"HSE06": 6, "r²SCAN": 67, "PBEsol": 22}}, "VASP's_error_in_b_in_HSE06_percent": 3}}, "²⁷Al": {"I": "5/2", "γ/2π_MHz/T": 11.103, "Q_barn": 0.1466, "natural_abundance_percent": 100.0, "tests_on_radicals": {"with s-like spin": {"all_electron_a_in_HSE06_MHz": 640, "VASP's_error_percent": {"HSE06": -1, "r²SCAN": -5, "PBEsol": 0}}, "with pure p spin": {"all_electron_a_in_HSE06_MHz": -118, "VASP's_error_percent": {"HSE06": 4, "r²SCAN": 11, "PBEsol": -4}}, "VASP's_error_in_b_in_HSE06_percent": 0}}}, "about_the_shells": "No symmetry was imposed on the runs. The approximate point group has those of the crystal's operations that keep the nearby atoms within 0.07 Å (0.2 Å in a flexible network, if its bonds match), and the main spins and their couplings within 15%, in HSE06 or on a mesh if one was run. Spins and tensors are averaged over it, since the supercell and its k-point often have less symmetry than the defect. Where they split like nuclei by more than that, the group found is too low. A shell is the nuclei of one element that lie about as far from the defect's middle and whose principal values match within about 5% of the largest, by symmetry or by chance. Its values are their mean, and its place, neighbours and axis are those of one of them. Only the defect's own atoms, those with the most spin and the most strongly coupled are given, and none that lies nearly as close to the defect's image in the next cell. The values are for one frozen structure, whose spin can be gathered on fewer atoms than ESR finds. A real centre that hops or tunnels between like distortions shows their average, and one on another of the host's sites may differ.", "approximate_point_group": "Cs", "shells": [{"nucleus": "⁷Li", "count": 1, "role": "the defect's own", "place_Å": "-0.72 -0.42 -1.19", "from_the_nearest_atom_with_the_most_spin_Å": 2.15, "neighbours": "4 N at 1.91 to 2.16 Å", "spin_on_each_atom": {"HSE06": 0.068, "DD-PBE0": 0.067, "r²SCAN": 0.06, "PBEsol": 0.059, "PBEsol on the mesh": 0.06}, "spin_in_its_sphere_in_HSE06": {"s": -0.001, "p": 0.008}, "isotropic_a_MHz": {"HSE06": -4.46, "DD-PBE0": -4.52, "PBEsol": -5.83, "PBEsol on the mesh": -5.22}, "axial_b_MHz": {"HSE06": -1.58, "DD-PBE0": -1.57, "r²SCAN": -1.39, "PBEsol": -0.96, "PBEsol on the mesh": -0.97}, "principal_values_in_HSE06_MHz": [-7.62, -4.41, -1.36], "quadrupole_coupling_eQVzz/h_MHz": {"HSE06": 0.33, "DD-PBE0": 0.33, "r²SCAN": 0.32, "PBEsol": 0.25, "PBEsol on the mesh": 0.26}, "η_in_HSE06": 0.45}, {"nucleus": "⁴⁵Sc", "count": 1, "role": "the defect's own", "place_Å": "0.72 0.42 1.19", "from_the_nearest_atom_with_the_most_spin_Å": 4.42, "neighbours": "5 N at 2.02 to 2.88 Å", "spin_on_each_atom": {"HSE06": 0.007, "DD-PBE0": 0.008, "r²SCAN": 0.011, "PBEsol": 0.018, "PBEsol on the mesh": 0.017}, "spin_in_its_sphere_in_HSE06": {"p": 0.003, "d": 0.007}, "isotropic_a_MHz": {"HSE06": 1.42, "DD-PBE0": 1.52, "r²SCAN": 2.43, "PBEsol": -0.15, "PBEsol on the mesh": 0.61}, "core's_part_of_a_in_HSE06_MHz": -0.5, "axial_b_MHz": {"HSE06": 1.87, "DD-PBE0": 1.91, "r²SCAN": 2.83, "PBEsol": 3.96, "PBEsol on the mesh": 4.03}, "principal_values_in_HSE06_MHz": [5.16, -0.44, -0.44], "axis_of_b_in_HSE06": "0.85 0.49 -0.19", "quadrupole_coupling_eQVzz/h_MHz": {"HSE06": -16.6, "DD-PBE0": -16.6, "r²SCAN": -15.9, "PBEsol": -14.7, "PBEsol on the mesh": -14.7}, "η_in_HSE06": 0.48}, {"nucleus": "¹⁴N", "count": 2, "role": "the one with the most spin in HSE06", "place_Å": "-0.80 -2.49 -1.78", "neighbours": "3 Al at 1.88 to 1.91 Å and 1 Li at 2.16 Å", "spin_on_each_atom": {"HSE06": 0.727, "DD-PBE0": 0.724, "r²SCAN": 0.67, "PBEsol": 0.557, "PBEsol on the mesh": 0.56}, "spin_in_its_sphere_in_HSE06": {"s": 0.017, "p": 0.48}, "isotropic_a_MHz": {"HSE06": 10.2, "DD-PBE0": 9.91, "r²SCAN": 19.7, "PBEsol": 6.48, "PBEsol on the mesh": 6.49}, "core's_part_of_a_in_HSE06_MHz": -16.9, "axial_b_MHz": {"HSE06": 17.0, "DD-PBE0": 17.0, "r²SCAN": 16.0, "PBEsol": 12.7, "PBEsol on the mesh": 12.8}, "principal_values_in_HSE06_MHz": [44.3, -7.03, -6.71], "axis_of_b_in_HSE06": "-0.01 0.92 0.39", "quadrupole_coupling_eQVzz/h_MHz": {"HSE06": 5.38, "DD-PBE0": 5.37, "r²SCAN": 4.89, "PBEsol": 3.85, "PBEsol on the mesh": 3.89}, "η_in_HSE06": 0.02}, {"nucleus": "²⁷Al", "count": 2, "place_Å": "-3.95 -0.49 -1.09", "from_the_nearest_atom_with_the_most_spin_Å": 1.88, "neighbours": "4 N at 1.87 to 1.88 Å", "spin_on_each_atom": {"HSE06": -0.004, "DD-PBE0": -0.004, "r²SCAN": -0.005, "PBEsol": -0.001, "PBEsol on the mesh": -0.001}, "spin_in_its_sphere_in_HSE06": {"s": -0.003, "p": -0.005, "d": 0.004}, "isotropic_a_MHz": {"HSE06": -13.6, "DD-PBE0": -13.5, "r²SCAN": -13.3, "PBEsol": -10.6, "PBEsol on the mesh": -10.5}, "axial_b_MHz": {"HSE06": 0.46, "DD-PBE0": 0.46, "r²SCAN": 0.34, "PBEsol": 0.33, "PBEsol on the mesh": 0.32}, "principal_values_in_HSE06_MHz": [-14.2, -14.0, -12.7], "axis_of_b_in_HSE06": "0.74 0.50 -0.45", "quadrupole_coupling_eQVzz/h_MHz": {"HSE06": 3.22, "DD-PBE0": 3.22, "r²SCAN": 2.83, "PBEsol": 2.61, "PBEsol on the mesh": 2.59}, "η_in_HSE06": 0.53}, {"nucleus": "¹⁴N", "count": 1, "place_Å": "-0.98 -0.57 0.74", "from_the_nearest_atom_with_the_most_spin_Å": 3.17, "neighbours": "2 Al at 1.83 Å, 1 Li at 1.96 Å and 1 Sc at 2.02 Å", "spin_on_each_atom": {"HSE06": 0.176, "DD-PBE0": 0.178, "r²SCAN": 0.219, "PBEsol": 0.255, "PBEsol on the mesh": 0.263}, "spin_in_its_sphere_in_HSE06": {"s": 0.007, "p": 0.125}, "isotropic_a_MHz": {"HSE06": 6.08, "DD-PBE0": 5.92, "r²SCAN": 8.52, "PBEsol": 4.7, "PBEsol on the mesh": 4.97}, "core's_part_of_a_in_HSE06_MHz": -4.39, "axial_b_MHz": {"HSE06": 3.87, "DD-PBE0": 3.91, "r²SCAN": 4.79, "PBEsol": 5.33, "PBEsol on the mesh": 5.51}, "principal_values_in_HSE06_MHz": [13.8, 2.81, 1.61], "axis_of_b_in_HSE06": "0.39 0.23 0.89", "quadrupole_coupling_eQVzz/h_MHz": {"HSE06": -1.43, "DD-PBE0": -1.43, "r²SCAN": -1.49, "PBEsol": -1.54, "PBEsol on the mesh": -1.61}, "η_in_HSE06": 0.78}, {"nucleus": "²⁷Al", "count": 2, "place_Å": "-2.34 2.30 -1.10", "from_the_nearest_atom_with_the_most_spin_Å": 1.89, "neighbours": "4 N at 1.87 to 1.89 Å", "spin_on_each_atom": {"HSE06": -0.002, "DD-PBE0": -0.002, "r²SCAN": -0.003, "PBEsol": 0.001, "PBEsol on the mesh": 0.001}, "spin_in_its_sphere_in_HSE06": {"s": -0.003, "p": -0.005, "d": 0.004}, "isotropic_a_MHz": {"HSE06": -13.0, "DD-PBE0": -12.9, "r²SCAN": -12.6, "PBEsol": -9.84, "PBEsol on the mesh": -9.59}, "axial_b_MHz": {"HSE06": 0.59, "DD-PBE0": 0.59, "r²SCAN": 0.48, "PBEsol": 0.52, "PBEsol on the mesh": 0.51}, "principal_values_in_HSE06_MHz": [-13.7, -13.4, -11.8], "axis_of_b_in_HSE06": "0.19 0.90 0.40", "quadrupole_coupling_eQVzz/h_MHz": {"HSE06": 3.64, "DD-PBE0": 3.64, "r²SCAN": 3.2, "PBEsol": 2.91, "PBEsol on the mesh": 2.87}, "η_in_HSE06": 0.65}, {"nucleus": "²⁷Al", "count": 2, "place_Å": "-0.79 -2.26 -3.68", "from_the_nearest_atom_with_the_most_spin_Å": 1.91, "neighbours": "4 N at 1.87 to 1.91 Å", "spin_on_each_atom": {"HSE06": 0.002, "DD-PBE0": 0.002, "r²SCAN": 0.0, "PBEsol": 0.004, "PBEsol on the mesh": 0.004}, "spin_in_its_sphere_in_HSE06": {"s": -0.003, "p": -0.003, "d": 0.005}, "isotropic_a_MHz": {"HSE06": -11.4, "DD-PBE0": -11.3, "r²SCAN": -11.3, "PBEsol": -8.69, "PBEsol on the mesh": -8.77}, "axial_b_MHz": {"HSE06": 0.89, "DD-PBE0": 0.89, "r²SCAN": 0.72, "PBEsol": 0.66, "PBEsol on the mesh": 0.69}, "principal_values_in_HSE06_MHz": [-12.4, -12.1, -9.58], "axis_of_b_in_HSE06": "-0.02 -0.30 0.96", "quadrupole_coupling_eQVzz/h_MHz": {"HSE06": 5.88, "DD-PBE0": 5.87, "r²SCAN": 5.33, "PBEsol": 4.8, "PBEsol on the mesh": 4.78}, "η_in_HSE06": 0.15}, {"nucleus": "¹⁴N", "count": 2, "place_Å": "-2.36 -4.96 -1.72", "from_the_nearest_atom_with_the_most_spin_Å": 2.92, "neighbours": "4 Al at 1.88 to 1.90 Å", "spin_on_each_atom": {"HSE06": 0.038, "DD-PBE0": 0.039, "r²SCAN": 0.043, "PBEsol": 0.05, "PBEsol on the mesh": 0.048}, "spin_in_its_sphere_in_HSE06": {"s": 0.002, "p": 0.029}, "isotropic_a_MHz": {"HSE06": 1.34, "DD-PBE0": 1.31, "r²SCAN": 1.73, "PBEsol": 0.84, "PBEsol on the mesh": 0.89}, "core's_part_of_a_in_HSE06_MHz": -1.05, "axial_b_MHz": {"HSE06": 1.14, "DD-PBE0": 1.15, "r²SCAN": 1.27, "PBEsol": 1.37, "PBEsol on the mesh": 1.29}, "principal_values_in_HSE06_MHz": [3.63, 0.2, 0.19], "axis_of_b_in_HSE06": "0.51 0.86 0.01", "quadrupole_coupling_eQVzz/h_MHz": {"HSE06": 0.1, "DD-PBE0": 0.1, "r²SCAN": 0.12, "PBEsol": 0.17, "PBEsol on the mesh": 0.13}}], "agreement_between_methods": {"about": "Each is against HSE06. The overlap is 1 − Σ|s − s′|/Σ(|s| + |s′|) over all atoms, and is 1 where their spins are the same. The counts and the mean are over the shells above that have a principal value of 5 MHz or more in HSE06, and the mean is of the changes' sizes, in the principal value whose axis lies nearest to that of HSE06's largest. DD-PBE0 has nearly HSE06's share of exact exchange in this host, so their agreement is little test.", "DD-PBE0": {"overlap_of_the_atoms'_spins": 1.0, "shells_with_the_same_sign_of_a": "7 of 7", "same_strongest_shell": true, "mean_change_in_the_largest_principal_value_percent": 1}, "r²SCAN": {"overlap_of_the_atoms'_spins": 0.94, "shells_with_the_same_sign_of_a": "6 of 6", "same_strongest_shell": true, "mean_change_in_the_largest_principal_value_percent": 19}, "PBEsol": {"overlap_of_the_atoms'_spins": 0.83, "shells_with_the_same_sign_of_a": "6 of 7", "same_strongest_shell": true, "mean_change_in_the_largest_principal_value_percent": 23}}, "host_crystal": {"space_group": "P6_3mc", "primitive_cell_Å": ["3.1071 0.0000 0.0000", "-1.5536 2.6908 0.0000", "0.0000 0.0000 4.9789"], "supercell_matrix": [[-4, 0, 0], [1, -2, 2], [2, 5, 0]], "nearest_image_Å": 12.4}, "run_times": ["a rough start in PBEsol or PBEsol+U, an HSE06 relaxation, and the couplings in HSE06 and then in the three other methods, and in PBEsol on a mesh, in VASP (160 atoms): 3,106 s on 16 vCPUs (Intel Xeon)."]}